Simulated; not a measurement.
{"formula": "La2Co9Al", "space_group": "Cmmm", "property": "plasma frequency and Fermi velocity", "method": {"name": "r²SCAN", "program": "The DFT code and BoltzTraP2 26.3.1", "known_error": "In our tests on 28 metals, its plasma frequencies missed the measured ones by 13% in the median and were mostly too high, most of all in the magnets Fe and FeSn, at 1.7 and 2.6 times the measured."}, "notes": ["BoltzTraP2 interpolated the bands from 1462 irreducible k-points. The sums over the Fermi surface are at 300 K, without spin–orbit coupling. The plasma frequency is Drude's, unscreened. All electrons are taken to have one mean free path λ, which isn't calculated. Correlations that make electrons heavier are left out.", "These are the figures of the magnetic order that is given, and can change much with that order.", "The remaining notes are on the crystal's structure and ground state.", "r²SCAN puts the magnetic metals Cr, Fe and Co too low in energy beside many of their compounds, so one that has been made can seem unstable, most of all where that element is among its competing phases.", "r²SCAN can give a metal moments that are too large, or that the real one lacks, and can choose the wrong order."], "structure": {"cell": {"a": 4.984, "b": 9.17, "c": 7.923}, "sites": [["La", "4k", 0, 0, 0.2354], ["Co", "2b", 0.5, 0, 0], ["Co", "4e", 0.25, 0.25, 0], ["Co", "4f", 0.25, 0.25, 0.5], ["Co", "8n", 0, 0.3058, 0.2482], ["Al", "2c", 0.5, 0, 0.5]], "relaxed_in": "r²SCAN", "starting_structure": "a guess, made by putting other elements into another crystal's structure, and relaxing or resizing it with learned potentials"}, "values": {"plasma_frequency_eV": 3.32, "rms_fermi_velocity_1e5_m_per_s": 2.85, "resistivity_times_mean_free_path_1e-16_ohm_m2": 15.9, "lowest_plasma_frequency_eV": 3.26, "highest_plasma_frequency_eV": 3.45, "resistivity_times_mean_free_path_along_best_axis_1e-16_ohm_m2": 14.4, "resistivity_times_mean_free_path_along_worst_axis_1e-16_ohm_m2": 18.1, "spin_polarisation_of_current_percent": 47}, "ground_state": {"method": "r²SCAN", "program": "dft", "energy_above_hull_meV_per_atom": 84, "magnetic_order": "ferromagnetic"}, "notes_on_the_results": {"notes": ["The plasma frequency is 3.45 eV along c, 3.26 along b and 3.26 along a, with a root mean square of 3.32.", "The resistivity times λ is 14.4 × 10⁻¹⁶ Ω m² along a, 15.6 along c and 18.1 along b, with a harmonic mean of 15.9.", "The mean plasma frequency is 2.85 eV for the majority spin and 1.71 eV for the minority spin, which add in squares. In these sums the two spins have 0.21 and 0.57 states per eV and atom, with root-mean-square velocities of 4.70 and 1.72 × 10⁵ m/s. With one relaxation time, the current's spin polarisation is 47%, in favour of the majority spin."]}, "run_times": {"this_property": ["r²SCAN single point with band energies, 11 runs (12 atoms, 480 k-points, spin-polarised): from 43 s to 2.0 min (both of those: bands at 320 k-points) on 16 vCPUs, summing to 14 min.", "BoltzTraP2, band interpolation and Boltzmann transport, 4 runs (12 atoms, 19 bands): from 7 s (90 irreducible k-points) to 25 s (1,462 irreducible k-points) on 4 vCPUs (AMD EPYC), summing to 50 s.", "Together these used 3.9 vCPU-hours."]}}